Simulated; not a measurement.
{"material": "amorphous SiO₂/largely crystalline HfO₂ with an oxide layer of 50% La and 50% Pm", "family": "dipole layers between amorphous silica and largely crystalline hafnia", "design": {"dopant": "La", "codopant": "Pm", "share": 50}, "added_cations_1e14_per_cm2": {"La": 3.63, "Pm": 3.63}, "method": "Learned potentials made this structure. NEP89 quenched the two films, and PET-MAD relaxed them, and then, with every mass set to 25 u, melted the middle of the stack at 5000 K, held it at 3200 K for 4.5 ps, cooled it to 1400 K in 9 ps and then to 100 K, and relaxed it. r²SCAN in our DFT code at 500 eV (PAW, Γ point, dipole correction) then relaxed it for up to 12 steps, towards 0.12 eV/Å. Atoms tagged 0 stayed where the potentials put them, and those tagged 2 moved as one body. The undoped stacks' and crystalline oxides' values were calculated beforehand in our DFT code, with the same PAW files. A threshold shift is the vacuum step of a blank, which is the same stack with a layer of HfO₂, less this stack's. The learned potential is poor for open 4f shells, so it melted La in place of Pm, and only the DFT relaxation tells the two apart. There Pm is trivalent, with its 4f electrons held in the core, so their levels are left out of the gap.", "check_against_measurements": "This method missed its check: for six elements, differences between mean shifts were 0.32 V off, where 0.25 was allowed and predicting no change gives 0.44. That supports a large change's direction, and not its size. The other quantities are unchecked. No measured shift was compared for Pm.", "limits": "There is no silicon channel, gate metal or fixed charge, and the layer was put at the interface by hand. The potentials have no explicit long-range electrostatics. PET-MAD's energies favour large dipoles more than r²SCAN's do, so it probably exaggerates differences between layers. The slab's free faces can set its gap. The melt's height is fixed by an assumed volume for each oxide, which the added thickness mostly repeats.", "note": "This is one small glass. Its step scatters from glass to glass by 0.6 to 1.2 V, depending on the layer, so only the mean of many is a prediction. A state's shares are as our DFT code divides it among the atoms, and another division would give other shares.", "caution": "Some of these results are doubtful; see the notes after them.", "zero_of_the_shifts": "The blank only adds HfO₂ to HfO₂, which should shift nothing, yet its vacuum step lies 0.26 ± 0.05 V from that of the stack with no layer, for an unknown cause. So the zero of these shifts is unsure by about that much, and those from the blank were mostly more negative than the measured ones.", "threshold_shift_of_all_cells_V": {"mean": -0.675, "standard_error": 0.064, "cells": 128, "mean_from_the_stack_with_no_layer": -0.411}, "r2SCAN": {"vacuum_step_hafnia_less_silica_eV": -0.567, "slab_gap_eV": 4.25, "highest_filled_state_shares": {"O": 0.95, "Si": 0.0, "Hf": 0.04, "La": 0.0, "Pm": 0.0}, "lowest_empty_state_shares": {"O": 0.54, "Si": 0.05, "Hf": 0.05, "La": 0.22, "Pm": 0.14}, "threshold_shift_V": 0.019, "largest_force_left_eV_per_angstrom": 0.116, "dopants": {"La": {"effective_coordination_number": 5.02, "oxygen_bond_angstrom": 2.4, "share_of_its_oxygens_on_Si": 0.2, "share_of_its_oxygens_on_Hf": 0.8}, "Pm": {"effective_coordination_number": 5.6, "oxygen_bond_angstrom": 2.371, "share_of_its_oxygens_on_Si": 0.32, "share_of_its_oxygens_on_Hf": 0.63}}, "Si_O_Si_bridges": 44, "oxygens_on_one_Si": 8, "O_O_bonds": 0}, "structure_from_the_learned_potentials": {"cell_angstrom": [10.5, 10.5, 30.0], "elements": "O O Si Si O O O O O Si O O O Si Si Si O O Si O Si O O Si O Si O Si O O O O O O O Si Si O Si O Si Si Si O O O Si Si O Si O O O O Si O O Si O O O O O O Si O O O O O Si O Hf O O O O Hf Hf Hf O O O O O Hf O Hf O Hf O O O O Hf Hf O O Hf O O O Hf Hf Hf O O O O Hf O O Hf O O Hf Hf O O O O O O O O Hf O Hf O O O O Hf O O O Hf Hf O Hf O O Hf O O O La Pm O O O O O La Pm La Pm O O O Pm O La O", "tags": "01011100010100111110101100111011011000000010000101000001101110110101001122121222111121212111222212121112122211222112112212211112111212212221121211111111111111111111", "positions_angstrom": [[4.548, 9.423, 6.529], [9.909, 3.474, 9.523], [1.286, 8.733, 9.138], [0.725, 2.643, 10.027], [0.647, 5.777, 12.264], [5.426, 3.928, 13.084], [8.358, 1.677, 8.699], [8.595, 7.397, 7.992], [8.01, 4.345, 7.804], [4.331, 6.778, 10.487], [7.079, 8.586, 6.039], [0.759, 1.502, 11.182], [4.397, 6.359, 8.916], [4.321, 5.8, 7.419], [5.495, 8.918, 12.32], [4.07, 4.289, 14.0], [8.857, 8.256, 10.493], [9.461, 3.381, 11.943], [8.66, 4.644, 11.358], [0.946, 1.65, 8.681], [9.357, 7.13, 9.436], [2.76, 8.645, 8.45], [5.927, 1.286, 9.947], [5.64, 4.286, 11.513], [8.089, 6.135, 5.813], [7.242, 4.876, 6.46], [6.98, 8.188, 12.393], [4.381, 1.898, 10.008], [5.756, 0.03, 12.483], [6.336, 0.711, 5.557], [4.773, 8.286, 10.914], [2.853, 6.303, 11.005], [6.229, 2.314, 7.596], [4.475, 8.548, 13.51], [2.825, 4.473, 12.917], [0.662, 1.818, 7.07], [0.393, 9.435, 6.463], [3.767, 2.085, 8.531], [6.037, 2.273, 5.999], [2.039, 2.406, 6.494], [8.977, 3.139, 8.268], [6.831, 1.205, 8.597], [1.906, 0.34, 11.399], [0.237, 0.528, 6.164], [6.647, 10.227, 7.976], [4.456, 2.57, 5.858], [3.451, 2.866, 7.113], [8.522, 8.546, 12.048], [1.895, 8.942, 6.021], [1.99, 5.083, 11.654], [9.952, 2.892, 6.985], [6.951, 3.549, 5.487], [3.434, 4.455, 7.396], [9.718, 8.455, 5.87], [8.378, 7.651, 6.405], [4.612, 3.353, 10.682], [3.351, 1.002, 10.872], [3.227, 8.516, 6.876], [8.831, 10.06, 12.446], [1.683, 3.879, 10.562], [2.069, 0.029, 12.952], [3.613, 6.975, 6.549], [7.168, 3.927, 11.076], [5.404, 5.833, 11.252], [6.135, 9.835, 6.478], [8.971, 5.705, 10.126], [0.512, 7.299, 9.314], [9.593, 7.813, 13.114], [0.296, 9.447, 8.076], [5.799, 5.492, 6.853], [9.908, 6.205, 13.258], [1.48, 9.54, 10.516], [1.534, 0.099, 22.983], [5.369, 8.853, 22.504], [1.761, 8.727, 18.593], [0.166, 0.103, 24.456], [9.089, 8.487, 19.959], [9.371, 1.849, 24.083], [1.533, 7.099, 22.982], [9.371, 8.847, 24.086], [10.255, 5.797, 14.754], [1.179, 3.62, 20.818], [6.583, 7.135, 20.885], [7.476, 9.986, 16.5], [5.414, 7.102, 24.462], [7.869, 7.086, 19.23], [8.226, 0.099, 24.512], [2.665, 6.881, 18.399], [2.646, 1.849, 22.7], [0.23, 5.316, 20.413], [4.056, 7.11, 20.015], [4.168, 3.348, 19.937], [0.166, 7.102, 24.457], [8.226, 3.6, 24.51], [4.118, 8.848, 24.087], [6.782, 7.099, 22.988], [9.222, 2.234, 19.539], [0.119, 5.355, 22.499], [10.387, 5.909, 16.817], [7.894, 1.849, 22.7], [0.988, 9.266, 15.778], [6.664, 0.041, 20.866], [5.319, 1.693, 20.386], [1.534, 3.599, 22.983], [5.189, 8.836, 20.411], [8.225, 7.098, 24.513], [5.414, 0.101, 24.461], [7.895, 5.35, 22.699], [1.772, 6.573, 16.498], [5.127, 5.135, 20.248], [7.896, 8.848, 22.7], [5.414, 3.601, 24.462], [4.118, 5.349, 24.088], [10.426, 10.483, 18.996], [0.989, 5.625, 18.609], [4.119, 1.848, 24.089], [0.523, 8.942, 20.244], [8.879, 5.413, 19.791], [0.119, 8.854, 22.5], [5.368, 5.354, 22.505], [1.229, 7.054, 20.815], [0.166, 3.6, 24.455], [2.973, 3.6, 24.51], [4.131, 7.575, 17.125], [3.796, 2.996, 14.892], [1.229, 0.106, 17.31], [6.528, 3.689, 20.802], [6.783, 0.098, 22.989], [4.23, 0.028, 19.997], [1.39, 0.101, 20.964], [6.268, 1.744, 18.638], [2.974, 0.099, 24.511], [0.566, 1.775, 20.112], [0.119, 1.854, 22.498], [2.647, 8.85, 22.696], [9.006, 1.529, 14.243], [9.37, 5.349, 24.085], [6.782, 3.6, 22.988], [5.367, 1.854, 22.504], [5.297, 5.73, 16.705], [10.016, 0.871, 16.629], [2.973, 7.099, 24.51], [5.839, 8.893, 16.724], [2.646, 5.35, 22.698], [4.348, 9.968, 15.926], [6.359, 5.662, 18.68], [3.76, 2.789, 17.503], [8.129, 0.138, 18.8], [4.217, 5.612, 14.916], [8.518, 5.606, 12.668], [2.114, 1.428, 16.033], [9.763, 4.026, 16.873], [5.913, 3.87, 16.729], [7.946, 1.61, 12.322], [3.95, 0.727, 14.109], [2.828, 7.959, 15.038], [0.17, 2.634, 15.251], [6.487, 7.199, 16.034], [1.842, 1.771, 18.594], [6.386, 8.7, 18.717], [9.275, 9.797, 15.028], [3.817, 5.134, 18.09], [7.761, 3.636, 18.346], [8.954, 7.051, 17.487]]}, "structure_after_r2SCAN": {"cell_angstrom": [10.5, 10.5, 30.0], "elements": "O O Si Si O O O O O Si O O O Si Si Si O O Si O Si O O Si O Si O Si O O O O O O O Si Si O Si O Si Si Si O O O Si Si O Si O O O O Si O O Si O O O O O O Si O O O O O Si O Hf O O O O Hf Hf Hf O O O O O Hf O Hf O Hf O O O O Hf Hf O O Hf O O O Hf Hf Hf O O O O Hf O O Hf O O Hf Hf O O O O O O O O Hf O Hf O O O O Hf O O O Hf Hf O Hf O O Hf O O O La Pm O O O O O La Pm La Pm O O O Pm O La O", "tags": "01011100010100111110101100111011011000000010000101000001101110110101001122121222111121212111222212121112122211222112112212211112111212212221121211111111111111111111", "positions_angstrom": [[4.548, 9.423, 6.529], [9.943, 3.526, 9.473], [1.286, 8.733, 9.138], [0.733, 2.676, 9.999], [0.622, 5.766, 12.07], [5.381, 3.643, 12.965], [8.358, 1.677, 8.699], [8.595, 7.397, 7.992], [8.01, 4.345, 7.804], [4.359, 6.781, 10.464], [7.079, 8.586, 6.039], [0.783, 1.551, 11.162], [4.397, 6.359, 8.916], [4.321, 5.8, 7.419], [5.533, 8.894, 12.137], [4.002, 3.998, 13.836], [8.858, 8.308, 10.452], [9.458, 3.357, 11.844], [8.647, 4.648, 11.338], [0.946, 1.65, 8.681], [9.357, 7.146, 9.433], [2.76, 8.645, 8.45], [5.916, 1.277, 9.935], [5.622, 4.237, 11.463], [8.089, 6.135, 5.813], [7.242, 4.876, 6.46], [6.982, 8.124, 12.327], [4.386, 1.895, 9.997], [5.804, -0.023, 12.429], [6.336, 0.711, 5.557], [4.922, 8.282, 10.701], [2.84, 6.396, 10.927], [6.229, 2.314, 7.596], [4.336, 8.505, 13.144], [2.858, 4.585, 12.811], [0.662, 1.818, 7.07], [0.393, 9.435, 6.463], [3.767, 2.085, 8.531], [6.037, 2.273, 5.999], [2.039, 2.406, 6.494], [8.977, 3.139, 8.268], [6.831, 1.205, 8.597], [1.904, 0.382, 11.4], [0.237, 0.528, 6.164], [6.647, 10.227, 7.976], [4.456, 2.57, 5.858], [3.451, 2.866, 7.113], [8.513, 8.541, 12.013], [1.895, 8.942, 6.021], [2.008, 5.13, 11.527], [9.952, 2.892, 6.985], [6.951, 3.549, 5.487], [3.434, 4.455, 7.396], [9.718, 8.455, 5.87], [8.378, 7.651, 6.405], [4.603, 3.402, 10.54], [3.372, 1.002, 10.888], [3.227, 8.516, 6.876], [8.812, 10.034, 12.478], [1.735, 3.903, 10.466], [2.014, 0.136, 12.978], [3.613, 6.975, 6.549], [7.16, 3.959, 11.045], [5.325, 5.801, 11.343], [6.135, 9.835, 6.478], [8.937, 5.739, 10.134], [0.512, 7.299, 9.314], [9.622, 7.781, 13.015], [0.296, 9.447, 8.076], [5.799, 5.492, 6.853], [9.988, 6.182, 13.173], [1.488, 9.569, 10.513], [2.058, -0.529, 22.744], [5.893, 8.225, 22.265], [2.22, 8.164, 18.397], [0.69, -0.526, 24.217], [9.538, 7.864, 19.8], [9.895, 1.22, 23.844], [2.057, 6.471, 22.743], [9.895, 8.219, 23.847], [10.54, 5.863, 14.617], [1.634, 2.992, 20.581], [7.056, 6.469, 20.654], [8.075, 9.38, 16.297], [5.938, 6.474, 24.223], [8.361, 6.461, 19.036], [8.75, -0.53, 24.272], [3.123, 6.305, 18.285], [3.17, 1.221, 22.46], [0.708, 4.691, 20.172], [4.557, 6.533, 19.863], [4.696, 2.696, 19.737], [0.691, 6.473, 24.217], [8.75, 2.971, 24.271], [4.642, 8.219, 23.848], [7.307, 6.471, 22.749], [9.625, 1.592, 19.281], [0.643, 4.726, 22.26], [10.84, 5.468, 16.583], [8.418, 1.221, 22.461], [1.405, 8.788, 15.567], [7.228, -0.576, 20.623], [5.921, 1.092, 20.159], [2.058, 2.971, 22.743], [5.703, 8.232, 20.176], [8.749, 6.47, 24.274], [5.938, -0.528, 24.222], [8.419, 4.722, 22.46], [2.234, 6.082, 16.379], [5.644, 4.542, 20.014], [8.421, 8.22, 22.461], [5.939, 2.972, 24.223], [4.642, 4.72, 23.849], [10.832, 9.85, 18.814], [1.451, 5.021, 18.388], [4.643, 1.219, 23.85], [0.966, 8.32, 20.053], [9.361, 4.765, 19.545], [0.643, 8.225, 22.26], [5.892, 4.725, 22.266], [1.75, 6.433, 20.55], [0.69, 2.972, 24.215], [3.497, 2.972, 24.271], [4.635, 7.036, 17.042], [3.432, 2.671, 14.526], [1.697, -0.51, 17.196], [7.042, 3.07, 20.554], [7.307, -0.53, 22.75], [4.79, -0.558, 19.762], [1.864, -0.521, 20.728], [6.837, 1.123, 18.384], [3.498, -0.53, 24.272], [0.954, 1.15, 19.94], [0.643, 1.226, 22.258], [3.171, 8.221, 22.457], [9.559, 1.369, 14.207], [9.894, 4.72, 23.845], [7.306, 2.971, 22.749], [5.891, 1.226, 22.265], [5.7, 5.161, 16.538], [10.612, 0.454, 16.466], [3.497, 6.47, 24.27], [6.385, 8.298, 16.474], [3.17, 4.721, 22.459], [4.952, 9.353, 15.613], [6.86, 5.033, 18.407], [4.204, 2.194, 17.446], [8.574, -0.531, 18.592], [4.416, 5.148, 14.881], [8.569, 5.539, 12.707], [2.829, 0.719, 16.02], [10.317, 3.569, 16.493], [6.194, 3.251, 16.421], [8.11, 1.67, 12.608], [4.046, 0.291, 14.033], [3.291, 7.468, 14.952], [0.927, 2.103, 15.17], [6.859, 6.579, 15.722], [2.231, 1.197, 18.442], [6.916, 8.1, 18.492], [9.791, 9.612, 14.798], [4.297, 4.574, 18.022], [8.29, 3.006, 18.032], [9.387, 6.521, 17.318]]}, "notes_on_the_results": {"known_limit": "Where our DFT code holds a lanthanide's 4f shell in the core, it uses pslibrary's PAW files with an added f projector. That projector was set by agreement with VASP, so a repeat in VASP isn't wholly independent. "}, "run_times": ["melt and quench of 2 cells with the learned potential PET-MAD, 64 runs (164 atoms): 2,078 to 4,706 s each on 4 vCPUs (AMD EPYC, Intel Xeon).", "r²SCAN relaxation in our DFT code, 128 runs (164 atoms): 149 to 1,070 s each on 16 vCPUs (AMD EPYC, Intel Xeon).", "HSE06 single point in our DFT code, 4 runs (164 atoms): 526 to 915 s each on 16 vCPUs (AMD EPYC, Intel Xeon)."]}